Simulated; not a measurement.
{"formula": "KGaHfCl6", "space_group": "P-31c", "property": "spin–orbit splittings at the band edges", "method": {"name": "r²SCAN with spin–orbit coupling", "program": "dft", "known_error": "In our tests on 11 semiconductors with no atom heavier than tellurium, r²SCAN's split-off energies were typically 5% under the measured ones (in Carrier and Wei, arXiv:cond-mat/0403409), while its gaps are usually too narrow, and its spin splittings have had only one test against measurement (Sakano et al., arXiv:1205.3005)."}, "notes": ["The bands, and so the gap, were made self-consistent with spin–orbit coupling, with no atom moved.", "The crystal has an inversion, which with time reversal keeps every level twofold, so no band's spins are split.", "The remaining notes are on the crystal's structure and ground state.", "The gap of a halide in r²SCAN+rVV10 is typically 25 to 35% too narrow, by our tests."], "values": {"r²SCAN_gap_without_the_coupling_eV": 3.27, "r²SCAN_gap_with_the_coupling_eV": 3.24, "valence_top_at": "Γ", "conduction_bottom_at": "M", "valence_spin_splitting_meV": 0, "valence_spin_splitting_coefficient_α_eV_Å": 0, "conduction_spin_splitting_meV": 0, "conduction_spin_splitting_coefficient_α_eV_Å": 0}, "structure": {"cell": {"a": 7.356, "c": 11.229}, "sites": [["K", "2c", "1/3", "2/3", 0.25], ["Ga", "2b", 0, 0, 0], ["Hf", "2d", "2/3", "1/3", 0.25], ["Cl", "12i", 0.0642, 0.3901, 0.624]], "relaxed_in": "r²SCAN+rVV10", "starting_structure": "a calculated one from the Alexandria database"}, "ground_state": {"method": "r²SCAN+rVV10", "program": "dft", "energy_above_hull_meV_per_atom": 72, "magnetic_order": "none"}, "notes_on_the_results": {"notes": ["Without the coupling, neither edge is a threefold level that lies clear of the other bands, so no split-off energy is given."]}, "run_times": {"this_property": ["r²SCAN single point, 2 runs (18 atoms): 14 s (18 k-points) and 34 s (81 k-points) on 4 vCPUs (Intel Xeon).", "r²SCAN single point with band energies (18 atoms, 18 k-points, bands at 25 k-points): 9 s on 16 vCPUs (Intel Xeon).", "r²SCAN single point with band energies (18 atoms, 18 k-points, bands at 9 k-points): 23 s on 4 vCPUs (Intel Xeon).", "r²SCAN+SOC single point with band energies (18 atoms, 18 k-points, with a search for the band edges over many further k-points): 38 s on 16 vCPUs (Intel Xeon).", "Together these used 17 vCPU-minutes."]}}